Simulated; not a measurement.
{"formula": "SrCoRhAs2", "space_group": "I-4m2", "property": "magnetic ground state among collinear orders", "method": {"name": "r²SCAN", "program": "dft", "known_error": "On metals of V to Ni other than oxides and halides in our tests, it told rightly whether a magnet has a net moment or is an antiferromagnet in 82 of 96, made strong magnets' net moments 14% too large on average, and gave moments to 13 of 22 that have no magnetic order. Its competing phases and elements may have used any of our builds. Put on one zero, their energies agreed within 0.13 meV per atom in nine of ten, but about one magnetic run in fifty ended in another state."}, "notes": ["The moments are spins alone, and a site's is that within a sphere whose radius is about 0.4 of its atom's shortest bond.", "r²SCAN puts the magnetic metals Cr, Fe and Co too low in energy beside many of their compounds, so one that has been made can seem unstable, most of all where that element is among its competing phases.", "Plain r²SCAN's moments in the antiferromagnetic metals that we tested were about right where the measured ones are large, but 1 to 2 μB too high where those are about 2 μB or less. Plain r²SCAN also gives moments, small or large, to many metals that have no magnetic order."], "caution": "Some of these results are doubtful; see the notes after them.", "structure": {"cell": {"a": 4.082, "c": 11.632}, "sites": [["Sr", "2a", 0, 0, 0], ["Co", "2c", 0, 0.5, 0.25], ["Rh", "2d", 0, 0.5, 0.75], ["As", "4e", 0, 0, 0.358]], "relaxed_in": "r²SCAN", "starting_structure": "a calculated one from the Alexandria database"}, "values": {"magnetic_order": "antiferromagnetic", "kind_of_order_is_decided_in_this_method": true, "net_moment_μB_per_formula_unit": 0.0, "site_moments_μB": {"Co": [1.47, -1.47]}, "list_of_orders": [{"order": "the ground state's order (spins opposed in all of the Co–Co pairs at 4.10 Å and half at 6.43 Å)", "energy_meV_per_magnetic_atom": -64}, {"order": "parallel spins", "energy_meV_per_magnetic_atom": 0}, {"order": "spins opposed in none of the Co–Co pairs at 4.10 Å and all at 6.43 Å (1.2 μB on Co)", "energy_meV_per_magnetic_atom": 8.0}, {"order": "spins opposed in half of the Co–Co pairs at 4.10 Å and half at 6.43 Å", "energy_meV_per_magnetic_atom": 78}]}, "ground_state": {"method": "r²SCAN", "program": "dft", "energy_above_hull_meV_per_atom": 7}, "notes_on_the_results": {"notes": ["By their coarse meshes of k-points, the list's energies can be several meV off.", "Spins are opposed in all of the Co–Co pairs at 4.08 Å and in none at 5.77 Å. The spins form alternating (110) layers, 2.9 Å apart.", "This is the lowest state found from five collinear starts. The list's distances and energies, per Co, are from rougher runs with fewer k-points, on the structure relaxed from parallel spins. With the two compared states relaxed and with the full k-points, this state lies 69 meV per Co below parallel spins. The list leaves out the state without moments, which lies at +244."]}}